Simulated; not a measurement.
{"formula": "BaZnSbF", "space_group": "P4/nmm", "property": "Bader charges", "method": {"name": "r²SCAN, with Bader's analysis of the density", "program": "our DFT code", "known_error": "In our tests on over 100 crystals, our DFT code's and VASP's mean charges of an element differed by 0.01 e in the median, and by about 0.3 e at most, in perchlorates, where our DFT code's match a calculation with all the electrons."}, "notes": ["A Bader charge is not an oxidation state: in a salt it's usually smaller, and in an alloy it also counts how the atoms share the space.", "Our own script averages the atoms' charges, and gives any maximum of the density on a bond between two like atoms of a non-metal or metalloid to those atoms.", "Electrons between the atoms, as in an electride, count as an atom's unless the density has a maximum there.", "The values leave out spin–orbit coupling."], "caution": "The crystal's structure or ground state is in some doubt; see the notes after the results.", "structure": {"origin_choice": 2, "cell": {"a": 4.446, "c": 9.798}, "sites": [["Ba", "2c", 0.25, 0.25, 0.351], ["Zn", "2a", 0.75, 0.25, 0], ["Sb", "2c", 0.25, 0.25, 0.8351], ["F", "2b", 0.75, 0.25, 0.5]], "relaxed_in": "r²SCAN", "starting_structure": "a measured one from the Crystallography Open Database"}, "values": {"mean_charges_e": {"Ba": 1.56, "Zn": 0.36, "Sb": -1.04, "F": -0.87}, "mean_basin_volumes_Å3": {"Ba": 25.7, "Zn": 17.1, "Sb": 38.7, "F": 15.3}}, "ground_state": {"method": "r²SCAN", "program": "our DFT code", "energy_above_hull_meV_per_atom": 0, "magnetic_order": "none"}, "notes_on_the_results": {"notes": ["The remaining notes are on the crystal's structure and ground state.", "The ground state's bands, in r²SCAN, touch or overlap only slightly, and that functional can close a real gap."]}, "run_times": {"this_property": ["Our DFT code, r²SCAN single point with Bader charges (8 atoms, 486 k-points): 23 s on 4 vCPUs (Intel Xeon)."]}}